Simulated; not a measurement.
{"series": "CHCH(O)CHC* + O* → CCHCH(C)O* + OH*, on the clean faces of conductors", "what_changes": "the face", "about": "These values are gathered from the members' own records, and the series may have further members that aren't given here. A pair of members is compared in the methods that have both. The methods disagree on it if two put it in opposite orders, each by more than any stated margin, and it's otherwise too close to tell if one is within that margin. Signs are counted likewise. A percentage is null where the mean size is within the margin. Agreement between methods doesn't show that they're right.", "quantities": [{"quantity": "the reaction's energy, in eV", "methods_and_checks": ["Plane-wave PAW DFT. rev-vdW-DF2 made the structures and vibrations, from starts that learned potentials proposed, and r²SCAN+rVV10, optB88-vdW and RPBE are single points on those structures. optB88-vdW is close kin to rev-vdW-DF2, so their agreement shows little, and RPBE has no dispersion, so it binds large fragments too weakly. A star marks what is adsorbed. Each fragment is alone in its cell on a clean face, where a film that grows is crowded and rough. Energies are electronic, with no zero-point energy unless they say so. Against 9 binding energies of H, O and small molecules on Ru, Rh and Ir, derived from measurements, the mean absolute error was 0.33 eV (29% of the mean size) in rev-vdW-DF2, 0.49 (43%) in r²SCAN+rVV10, 0.33 (29%) in optB88-vdW and 0.29 (25%) in RPBE. In rev-vdW-DF2, all of them were too strong. RPBE's error is mostly that of NH₃ and two alkanes, which it binds too weakly or not at all. In rev-vdW-DF2, 7 differences between them of over 0.2 eV (0.61 on average) were 25% off, and 100% had the right sign. So rev-vdW-DF2 missed our pass mark (0.2 eV and 25%, with differences under 50% off and 85% right in sign). Trends between faces are barely tested. No measured case had a halogen, a precursor or a large ligand, or was on Mo or a compound."], "members": [{"member": "Ir(111)", "rev-vdW-DF2": 0.27, "r²SCAN+rVV10": 0.22, "optB88-vdW": 0.34, "RPBE": 0.24}, {"member": "Ru(0001)", "rev-vdW-DF2": 0.46, "r²SCAN+rVV10": 0.45, "optB88-vdW": 0.48, "RPBE": 0.46}], "agreement": {"margin": 0.05, "all methods but RPBE": {"on_each_member's_sign": {"agree": 2, "disagree": 0}, "on_each_pair's_order": {"agree": 1, "disagree": 0}}, "all methods": {"on_each_member's_sign": {"agree": 2, "disagree": 0}, "on_each_pair's_order": {"agree": 1, "disagree": 0}}, "r²SCAN+rVV10 against rev-vdW-DF2": {"on_each_member's_sign": {"agree": 2, "disagree": 0}, "on_each_pair's_order": {"agree": 1, "disagree": 0}, "mean_difference": -0.03, "mean_absolute_difference_as_percent_of_the_mean_size": 8.2, "mean_absolute_difference_in_changes_between_members_as_percent_of_their_mean_size": 21.1}, "optB88-vdW against rev-vdW-DF2": {"on_each_member's_sign": {"agree": 2, "disagree": 0}, "on_each_pair's_order": {"agree": 1, "disagree": 0}, "mean_difference": 0.045, "mean_absolute_difference_as_percent_of_the_mean_size": 12.3, "mean_absolute_difference_in_changes_between_members_as_percent_of_their_mean_size": 26.3}, "RPBE against rev-vdW-DF2": {"on_each_member's_sign": {"agree": 2, "disagree": 0}, "on_each_pair's_order": {"agree": 1, "disagree": 0}, "mean_difference": -0.015, "mean_absolute_difference_as_percent_of_the_mean_size": 4.1, "mean_absolute_difference_in_changes_between_members_as_percent_of_their_mean_size": 15.8}}}, {"quantity": "the barrier, as the rise from the reactants to the highest of them, the top and the products, in eV", "methods_and_checks": ["Plane-wave PAW DFT. rev-vdW-DF2 made the structures and vibrations, from starts that learned potentials proposed, and r²SCAN+rVV10, optB88-vdW and RPBE are single points on those structures. optB88-vdW is close kin to rev-vdW-DF2, so their agreement shows little, and RPBE has no dispersion, so it binds large fragments too weakly. A star marks what is adsorbed. Each fragment is alone in its cell on a clean face, where a film that grows is crowded and rough. Energies are electronic, with no zero-point energy unless they say so. Against 15 barriers of small molecules on Ru, Rh, Ir and NiAl, derived from measurements (three are those of functionals that match molecular beams, one of them RPBE), the mean absolute error was 0.41 eV (46% of the mean size) in rev-vdW-DF2, 0.50 (55%) in r²SCAN+rVV10, 0.35 (39%) in optB88-vdW and 0.16 (18%) in RPBE. On average rev-vdW-DF2 put the 7 from the gas 0.56 eV (77%) too low, the 5 splittings on the surface 0.29 eV (31%) too low and the 3 recombinations 0.28 eV (22%) too high. In rev-vdW-DF2, 29 differences between them of over 0.2 eV (0.87 on average) were 58% off, and 86% had the right sign. So rev-vdW-DF2 missed our pass mark (0.2 eV and 25%, with differences under 50% off and 85% right in sign). RPBE met it. Trends between faces are barely tested. No measured case had a halogen, a precursor or a large ligand, or was on Mo or a silicide."], "members": [{"member": "Ir(111)", "rev-vdW-DF2": 1.52, "r²SCAN+rVV10": 1.68, "optB88-vdW": 1.55, "RPBE": 1.45}, {"member": "Ru(0001)", "rev-vdW-DF2": 1.58, "r²SCAN+rVV10": 1.72, "optB88-vdW": 1.65, "RPBE": 1.53}], "agreement": {"margin": 0.05, "all methods but RPBE": {"on_each_member's_sign": {"agree": 2, "disagree": 0}, "on_each_pair's_order": {"agree": 0, "disagree": 0, "too_close_to_tell": 1}}, "all methods": {"on_each_member's_sign": {"agree": 2, "disagree": 0}, "on_each_pair's_order": {"agree": 0, "disagree": 0, "too_close_to_tell": 1}}, "r²SCAN+rVV10 against rev-vdW-DF2": {"on_each_member's_sign": {"agree": 2, "disagree": 0}, "on_each_pair's_order": {"agree": 0, "disagree": 0, "too_close_to_tell": 1}, "mean_difference": 0.15, "mean_absolute_difference_as_percent_of_the_mean_size": 9.7, "mean_absolute_difference_in_changes_between_members_as_percent_of_their_mean_size": 33.3}, "optB88-vdW against rev-vdW-DF2": {"on_each_member's_sign": {"agree": 2, "disagree": 0}, "on_each_pair's_order": {"agree": 1, "disagree": 0}, "mean_difference": 0.05, "mean_absolute_difference_as_percent_of_the_mean_size": 3.2, "mean_absolute_difference_in_changes_between_members_as_percent_of_their_mean_size": 66.7}, "RPBE against rev-vdW-DF2": {"on_each_member's_sign": {"agree": 2, "disagree": 0}, "on_each_pair's_order": {"agree": 1, "disagree": 0}, "mean_difference": -0.06, "mean_absolute_difference_as_percent_of_the_mean_size": 3.9, "mean_absolute_difference_in_changes_between_members_as_percent_of_their_mean_size": 33.3}}}]}